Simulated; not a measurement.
{"formula": "La2BiSb", "space_group": "R-3m", "property": "orbital make-up of the electronic states", "method": {"name": "r²SCAN+rVV10, with Löwdin's projections of the states", "program": "our DFT code", "known_error": "In our tests on 61 crystals, our DFT code and VASP agreed within 0.05 eV on a centre and 1 point on a share nine times in ten, but another choice of orbitals often changes a share by 10 to 60% of itself, and typically moves a centre by 0.1 eV, or by 0.3 for an early metal's d and 0.7 for a metal's p."}, "notes": ["Our DFT code projects the states on free atoms' orbitals, made orthogonal by Löwdin's method, and our own script averages over energy, so counts and shares are approximate.", "A shell's centre is the mean energy of the middle 80% of its filled states, over all its element's atoms, and its marks are the means around their 10% and 90% points. Its count includes its share of the bonds, so a formally empty shell has one too.", "Energies are from the Fermi level, and states are counted down to −12 eV, or −17 for La 5d, Bi 6s, Bi 6p, Sb 5s and Sb 5p. A shell may have gaps between its marks, so its centre is a mean and needn't be a level. Weight in a distant band can pull a mark far out, and the centre too.", "Densities of states are of both spins, and are converged to about 5%, except beside narrow peaks and in dips. Those at the Fermi level are averaged over about 0.1 eV, so beside a steep edge they take in its tail.", "The rest of the states lies in shells that aren't named, such as most elements' outer s, or in no orbital, as between the atoms. Most metals' empty p shells aren't projected on, so their neighbours' counts and shares take in part of that weight.", "The d shell of La is wide enough to take in part of the neighbours' states, so its weight in the filled states and at the Fermi level can be too high.", "The f shell of La is empty in the free atom, so its count is mixed in from other states, and its weight in the filled states and at the Fermi level depends much on the projection.", "These states are calculated without spin–orbit coupling, which would split Bi 6p and Sb 5p."], "values": {"filled_shells": {"La 5d": {"electrons_per_atom": 1.9, "centre_eV": null, "lower_mark_eV": null, "upper_mark_eV": -0.9}, "La 4f": {"electrons_per_atom": 0.2, "centre_eV": -1.15, "lower_mark_eV": -3.5, "upper_mark_eV": -0.4}, "Bi 6s": {"electrons_per_atom": 1.6, "centre_eV": -10.14, "lower_mark_eV": -10.3, "upper_mark_eV": -9.9}, "Bi 6p": {"electrons_per_atom": 3.7, "centre_eV": -1.57, "lower_mark_eV": -2.7, "upper_mark_eV": -0.8}, "Sb 5s": {"electrons_per_atom": 1.5, "centre_eV": -8.55, "lower_mark_eV": -8.7, "upper_mark_eV": -8.4}, "Sb 5p": {"electrons_per_atom": 3.8, "centre_eV": -1.75, "lower_mark_eV": -2.7, "upper_mark_eV": -0.9}}, "states_at_the_fermi_level_per_eV_per_atom": 0.078, "mean_states_per_eV_per_atom_in_ranges_from_the_fermi_level": {"−1.5 to 0 eV": 0.78, "−0.3 to 0 eV": 0.09, "0 to 0.3 eV": 0.081, "0 to 1.5 eV": 0.36}, "shares_at_the_fermi_level_percent": {"La 5d": 44, "Bi 6p": 23, "Sb 5p": 19, "La 4f": 12, "the rest": 2}, "states_at_the_fermi_level_per_eV_per_atom_of_its_element": {"La 5d": 0.07, "La 4f": 0.019, "Bi 6s": 0.0, "Bi 6p": 0.07, "Sb 5s": 0.0, "Sb 5p": 0.058}}, "structure": {"cell": {"a": 4.651, "c": 22.792}, "sites": [["La", "6c", 0, 0, 0.2486], ["Bi", "3a", 0, 0, 0], ["Sb", "3b", 0, 0, 0.5]], "relaxed_in": "r²SCAN+rVV10", "starting_structure": "a calculated one from the Alexandria database"}, "ground_state": {"method": "r²SCAN+rVV10", "program": "our DFT code", "energy_above_hull_meV_per_atom": 0, "magnetic_order": "none"}, "notes_on_the_results": {"notes": ["Part of La 5d lies far down, among the s bands, which pull its lower mark down to −6.9 eV, and can pull its centre too, which comes out at −1.95 eV, so neither is given as a value.", "Within 1.5 eV of the Fermi level the density of states, per eV and atom and averaged over about 0.1 eV, is highest (2.32) at the lower end of that range. Within 1.5 eV of the Fermi level it is lowest (0.064) at +0.05 eV.", "The remaining notes are on the crystal's structure and ground state.", "Spin–orbit coupling takes the ground state's density of states at the Fermi level from 0.08 to 0.14 per eV per atom."]}, "run_times": {"this_property": ["Our DFT code, r²SCAN+rVV10 single point with density of states (4 atoms, 9×9×9 k-mesh, 17×17×17 k-mesh for the density of states): 17 s on 16 vCPUs (AMD EPYC)."]}}